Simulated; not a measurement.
{"formula": "Zr4IrAu", "space_group": "P4/mmm", "property": "Mössbauer parameters", "of": {"nucleus": "197Au"}, "method": {"name": "r²SCAN", "program": "dft", "known_error": "Those of linear gold(I) were 11 to 38% too small, and those of square-planar gold(III) up to 1.9 mm/s off, most of all where the measured one is near zero."}, "notes": ["Spin–orbit coupling is left out, which can move the gradients at and beside Ir and Au. In our tests it moved some heavy elements' by next to nothing, and Bi's in Bi₂Se₃ by over half.", "The line was fitted to shifts from −1.47 to +2.45 mm/s, so one outside that range may be further off."], "structure": {"cell": {"a": 3.312, "c": 11.103}, "sites": [["Zr", "2g", 0, 0, 0.333], ["Zr", "2h", 0.5, 0.5, 0.1466], ["Ir", "1a", 0, 0, 0], ["Au", "1d", 0.5, 0.5, 0.5]], "relaxed_in": "r²SCAN", "starting_structure": "a guess, made by putting other elements into a known structure and scaling its cell"}, "values": {"sites": {"Au": {"isomer_shift_mm_per_s": null, "quadrupole_splitting_mm_per_s": -2.06, "Vzz_1e21_V_per_m2": -19.4, "asymmetry": 0, "Vzz_axis": "along c"}}}, "ground_state": {"method": "r²SCAN", "program": "dft", "energy_above_hull_meV_per_atom": 54, "magnetic_order": "none"}, "notes_on_the_results": {"notes": ["The parameters are for atoms at rest. Velocities are for the γ ray of 77.3 keV. The splitting has the sign of eQVzz, for the ground level's tabulated quadrupole moment Q of +547 mb (Stone, IAEA, INDC(NDS)-0833, 2021).", "At Au the isomer shift comes out as +5.76 mm/s.", "By Löwdin's projections in the DFT code, Au's d orbitals hold 9.57 electrons, and dxy + dx²−y² − (dxz + dyz)/2 − dz² is 0.00, with z along the axis of Vzz. These counts move charge from anions to cations, so they compare only between sites with like neighbours, and to about 0.03 electron. A positive imbalance makes Vzz more positive, but uneven p orbitals, which aren't counted, often outweigh it.", "The isomer shift is against a source in Pt, from the density at the nucleus by a straight line that is fitted to the measured shifts of 12 sites. It misses those by nearly a fifth of their range, so the shift isn't given as a value."]}, "run_times": {"this_property": ["r²SCAN single point with electric field gradients (6 atoms, 3,240 k-points): 89 s on 4 vCPUs (Intel Xeon).", "r²SCAN single point with electric field gradients on a coarser k-mesh as a check (6 atoms, 1,536 k-points): 40 s on 4 vCPUs (Intel Xeon).", "r²SCAN single point (6 atoms, 726 k-points): 30 s on 4 vCPUs (Intel Xeon).", "Together these used 11 vCPU-minutes."]}}